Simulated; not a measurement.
{"material": "amorphous Si₀.₆Ti₀.₄O₁.₂₂N₀.₅₂ on GaN", "family": "amorphous insulators on GaN and silicon carbide", "design": {"channel": "GaN", "host": "Si", "guest": "Ti", "share": 0.4, "nitrogen": 0.3}, "what": "one periodic stack of amorphous Si₀.₆Ti₀.₄O₁.₂₂N₀.₅₂ and GaN(0001), with two interfaces", "formula": "Ga120Ti18H18N146O60Si27", "method": "Quenched from the melt with the learned potential PET-MAD, and partly relaxed in r²SCAN with the channel's inner planes held. The barriers use this stack's line-up, HSE06 edges for the channel, and dielectric-dependent PBE0 edges for the vibrating glass. The channel is two mirrored halves, whose backs are capped with hydrogen and face each other across a gap.", "check_against_measurements": {"summary": "Barriers for holes were compared with 18 photoemission values from three groups, mostly of simple oxides on GaN. A change of insulator within one group's values was 0.63 eV off, against 1.03 eV for predicting no change, but among the metal oxides alone it was hardly better than predicting no change. Barriers for electrons failed the same check (1.6 eV off, no better than no change), and oxynitrides, the interface's own dipole and the other properties are unchecked.", "properties": {"barrier for holes": {"bar": "missed, with an error in a change of 0.63 eV, where 0.5 was allowed and predicting no change gives 1.03", "least_change_taken_as_resolved": "0.65 eV"}}, "failed": {"barrier for electrons": "an error in a change of 1.63 eV, against a bar of 0.50 and 1.60 for predicting no change"}}, "known_limit": "Against 12 measured cases on GaN and SiC, ten of this method's conduction edges were within about 0.8 eV, as often high as low. MgO's was about 3 eV too low, and that of an oxide of Al and Ti 1.5 eV too high. So a change in the barrier for electrons between insulators was no better than predicting none.", "caveats": ["By our own rule, a cell is partly crystallised if its cations' strongest Bragg peak is over half a perfect crystal's. Glassy ones have 0.15 to 0.4 of it, and some lie between.", "The hybrid's gaps of these glasses can miss those of real films by about 2 eV either way. Silica's is 9.9 eV against a measured 8.9 (Afanas'ev and Stesmans, 2000), and MgO's barriers on GaN are 2.3 eV for holes and 0.1 for electrons, against a measured 1.2 and 2.8 (Supardan and colleagues, 2019)."], "against_photoemission": "This very pair wasn't compared. In the check's SiO₂ on GaN, the barrier for holes is within 0.1 eV of the median of 2 series of measurements (whose values span 1.2 eV). Nitrogen moves the valence edge, and this design may miss by another amount.", "quench_ps": 13.8, "partly_crystallised": false, "strongest_bragg_peak_of_the_cations": 0.188, "barriers_ev": {"electrons": 1.41, "holes": 0.095}, "r2scan_gap_at_one_k_point_ev": 0.462, "largest_force_left_ev_angstrom": 0.12, "structure_from_learned_potential": {"lattice_angstrom": [[9.567, 5.524, 0.0], [-9.567, 5.524, 0.0], [0.0, 0.0, 46.951]], "sites_fractional": [["Ga", 0.9967, 0.5031, 0.6002], ["Ga", 0.1627, 0.8342, 0.5951], ["Ga", 0.0006, 0.0002, 0.5968], ["Ga", 0.1635, 0.3322, 0.5956], ["Ga", 0.3236, 0.6633, 0.5973], ["Ga", 0.343, 0.1707, 0.5978], ["Ga", 0.4965, 0.511, 0.5974], ["Ga", 0.6645, 0.8409, 0.5941], ["Ga", 0.4896, 0.9935, 0.5989], ["Ga", 0.6637, 0.3317, 0.595], ["Ga", 0.8294, 0.6694, 0.5949], ["Ga", 0.8273, 0.1626, 0.6], ["N", 0.1585, 0.6629, 0.5836], ["N", 0.332, 0.0014, 0.583], ["N", 0.1712, 0.1665, 0.5847], ["N", 0.329, 0.5011, 0.5831], ["N", 0.4919, 0.8313, 0.5836], ["N", 0.5019, 0.3455, 0.5843], ["N", 0.6631, 0.6721, 0.5829], ["N", 0.8364, 0.0057, 0.5835], ["N", 0.6592, 0.1596, 0.5849], ["N", 0.8336, 0.5022, 0.5831], ["N", 0.9967, 0.8338, 0.5828], ["N", 0.9923, 0.3331, 0.586], ["Ga", 0.1651, 0.6652, 0.5422], ["Ga", 0.334, 0.0005, 0.5419], ["Ga", 0.1678, 0.1663, 0.5425], ["Ga", 0.3334, 0.5007, 0.5418], ["Ga", 0.498, 0.8332, 0.542], ["Ga", 0.5, 0.3353, 0.5422], ["Ga", 0.6658, 0.6667, 0.5415], ["Ga", 0.8345, 0.0017, 0.5419], ["Ga", 0.6656, 0.1646, 0.5427], ["Ga", 0.8347, 0.5006, 0.5419], ["Ga", 0.9998, 0.8335, 0.5415], ["Ga", 0.998, 0.3337, 0.5431], ["N", 0.0, 0.5, 0.5286], ["N", 0.1667, 0.8333, 0.5286], ["N", 0.0, 0.0, 0.5286], ["N", 0.1667, 0.3333, 0.5286], ["N", 0.3333, 0.6667, 0.5286], ["N", 0.3333, 0.1667, 0.5286], ["N", 0.5, 0.5, 0.5286], ["N", 0.6667, 0.8333, 0.5286], ["N", 0.5, 0.0, 0.5286], ["N", 0.6667, 0.3333, 0.5286], ["N", 0.8333, 0.6667, 0.5286], ["N", 0.8333, 0.1667, 0.5286], ["Ga", 0.0, 0.5, 0.487], ["Ga", 0.1667, 0.8333, 0.487], ["Ga", 0.0, 0.0, 0.487], ["Ga", 0.1667, 0.3333, 0.487], ["Ga", 0.3333, 0.6667, 0.487], ["Ga", 0.3333, 0.1667, 0.487], ["Ga", 0.5, 0.5, 0.487], ["Ga", 0.6667, 0.8333, 0.487], ["Ga", 0.5, 0.0, 0.487], ["Ga", 0.6667, 0.3333, 0.487], ["Ga", 0.8333, 0.6667, 0.487], ["Ga", 0.8333, 0.1667, 0.487], ["N", 0.1667, 0.6667, 0.4733], ["N", 0.3333, 1.0, 0.4733], ["N", 0.1667, 0.1667, 0.4733], ["N", 0.3333, 0.5, 0.4733], ["N", 0.5, 0.8333, 0.4733], ["N", 0.5, 0.3333, 0.4733], ["N", 0.6667, 0.6667, 0.4733], ["N", 0.8333, 1.0, 0.4733], ["N", 0.6667, 0.1667, 0.4733], ["N", 0.8333, 0.5, 0.4733], ["N", 0.0, 0.8333, 0.4733], ["N", 1.0, 0.3333, 0.4733], ["Ga", 0.1667, 0.6667, 0.4316], ["Ga", 0.3333, 1.0, 0.4316], ["Ga", 0.1667, 0.1667, 0.4316], ["Ga", 0.3333, 0.5, 0.4316], ["Ga", 0.5, 0.8333, 0.4316], ["Ga", 0.5, 0.3333, 0.4316], ["Ga", 0.6667, 0.6667, 0.4316], ["Ga", 0.8333, 1.0, 0.4316], ["Ga", 0.6667, 0.1667, 0.4316], ["Ga", 0.8333, 0.5, 0.4316], ["Ga", 0.0, 0.8333, 0.4316], ["Ga", 1.0, 0.3333, 0.4316], ["N", 0.0, 0.5, 0.418], ["N", 0.1667, 0.8333, 0.418], ["N", 0.0, 0.0, 0.418], ["N", 0.1667, 0.3333, 0.418], ["N", 0.3333, 0.6667, 0.418], ["N", 0.3333, 0.1667, 0.418], ["N", 0.5, 0.5, 0.418], ["N", 0.6667, 0.8333, 0.418], ["N", 0.5, 0.0, 0.418], ["N", 0.6667, 0.3333, 0.418], ["N", 0.8333, 0.6667, 0.418], ["N", 0.8333, 0.1667, 0.418], ["Ga", 0.0, 0.5, 0.3763], ["Ga", 0.1667, 0.8333, 0.3763], ["Ga", 0.0, 0.0, 0.3763], ["Ga", 0.1667, 0.3333, 0.3763], ["Ga", 0.3333, 0.6667, 0.3763], ["Ga", 0.3333, 0.1667, 0.3763], ["Ga", 0.5, 0.5, 0.3763], ["Ga", 0.6667, 0.8333, 0.3763], ["Ga", 0.5, 0.0, 0.3763], ["Ga", 0.6667, 0.3333, 0.3763], ["Ga", 0.8333, 0.6667, 0.3763], ["Ga", 0.8333, 0.1667, 0.3763], ["N", 0.1667, 0.6667, 0.3627], ["N", 0.3333, 1.0, 0.3627], ["N", 0.1667, 0.1667, 0.3627], ["N", 0.3333, 0.5, 0.3627], ["N", 0.5, 0.8333, 0.3627], ["N", 0.5, 0.3333, 0.3627], ["N", 0.6667, 0.6667, 0.3627], ["N", 0.8333, 1.0, 0.3627], ["N", 0.6667, 0.1667, 0.3627], ["N", 0.8333, 0.5, 0.3627], ["N", 0.0, 0.8333, 0.3627], ["N", 1.0, 0.3333, 0.3627], ["H", 0.3333, 1.0, 0.341], ["H", 0.1667, 0.1667, 0.341], ["H", 0.3333, 0.5, 0.341], ["H", 0.5, 0.8333, 0.341], ["H", 0.6667, 0.6667, 0.341], ["H", 0.6667, 0.1667, 0.341], ["H", 0.8333, 0.5, 0.341], ["H", 0.0, 0.8333, 0.341], ["H", 1.0, 0.3333, 0.341], ["Ga", 0.0003, 0.4962, 0.999], ["Ga", 0.1691, 0.8327, 0.0018], ["Ga", 0.0047, 0.0054, 0.0019], ["Ga", 0.1725, 0.336, 0.0008], ["Ga", 0.3316, 0.6646, 0.0019], ["Ga", 0.3329, 0.1649, 0.9979], ["Ga", 0.5027, 0.5032, 0.9961], ["Ga", 0.6674, 0.8317, 0.0003], ["Ga", 0.5, 0.9994, 0.0077], ["Ga", 0.665, 0.3332, 0.9984], ["Ga", 0.8403, 0.6781, 0.9978], ["Ga", 0.832, 0.1558, 0.9982], ["N", 0.1619, 0.6621, 0.0146], ["N", 0.3358, 0.0026, 0.015], ["N", 0.1726, 0.171, 0.015], ["N", 0.3406, 0.5022, 0.0144], ["N", 0.4993, 0.8319, 0.0143], ["N", 0.5002, 0.3344, 0.0116], ["N", 0.6687, 0.666, 0.0126], ["N", 0.8312, 0.9972, 0.0147], ["N", 0.6703, 0.1673, 0.0128], ["N", 0.8343, 0.5029, 0.0106], ["N", 0.0053, 0.8372, 0.0146], ["N", 0.9955, 0.3265, 0.0127], ["Ga", 0.1655, 0.6655, 0.0557], ["Ga", 0.3319, 0.001, 0.0564], ["Ga", 0.1678, 0.1675, 0.0556], ["Ga", 0.3351, 0.4995, 0.0553], ["Ga", 0.5001, 0.8314, 0.0563], ["Ga", 0.4994, 0.3339, 0.0539], ["Ga", 0.6666, 0.6655, 0.0544], ["Ga", 0.8332, 0.0, 0.0556], ["Ga", 0.6696, 0.1691, 0.0556], ["Ga", 0.8341, 0.5014, 0.0539], ["Ga", 0.0, 0.8335, 0.0556], ["Ga", 0.9996, 0.3322, 0.0547], ["N", 0.0, 0.5, 0.0689], ["N", 0.1667, 0.8333, 0.0689], ["N", 0.0, 0.0, 0.0689], ["N", 0.1667, 0.3333, 0.0689], ["N", 0.3333, 0.6667, 0.0689], ["N", 0.3333, 0.1667, 0.0689], ["N", 0.5, 0.5, 0.0689], ["N", 0.6667, 0.8333, 0.0689], ["N", 0.5, 0.0, 0.0689], ["N", 0.6667, 0.3333, 0.0689], ["N", 0.8333, 0.6667, 0.0689], ["N", 0.8333, 0.1667, 0.0689], ["Ga", 0.0, 0.5, 0.1106], ["Ga", 0.1667, 0.8333, 0.1106], ["Ga", 0.0, 0.0, 0.1106], ["Ga", 0.1667, 0.3333, 0.1106], ["Ga", 0.3333, 0.6667, 0.1106], ["Ga", 0.3333, 0.1667, 0.1106], ["Ga", 0.5, 0.5, 0.1106], ["Ga", 0.6667, 0.8333, 0.1106], ["Ga", 0.5, 0.0, 0.1106], ["Ga", 0.6667, 0.3333, 0.1106], ["Ga", 0.8333, 0.6667, 0.1106], ["Ga", 0.8333, 0.1667, 0.1106], ["N", 0.1667, 0.6667, 0.1243], ["N", 0.3333, 1.0, 0.1243], ["N", 0.1667, 0.1667, 0.1243], ["N", 0.3333, 0.5, 0.1243], ["N", 0.5, 0.8333, 0.1243], ["N", 0.5, 0.3333, 0.1243], ["N", 0.6667, 0.6667, 0.1243], ["N", 0.8333, 1.0, 0.1243], ["N", 0.6667, 0.1667, 0.1243], ["N", 0.8333, 0.5, 0.1243], ["N", 0.0, 0.8333, 0.1243], ["N", 1.0, 0.3333, 0.1243], ["Ga", 0.1667, 0.6667, 0.1659], ["Ga", 0.3333, 1.0, 0.1659], ["Ga", 0.1667, 0.1667, 0.1659], ["Ga", 0.3333, 0.5, 0.1659], ["Ga", 0.5, 0.8333, 0.1659], ["Ga", 0.5, 0.3333, 0.1659], ["Ga", 0.6667, 0.6667, 0.1659], ["Ga", 0.8333, 1.0, 0.1659], ["Ga", 0.6667, 0.1667, 0.1659], ["Ga", 0.8333, 0.5, 0.1659], ["Ga", 0.0, 0.8333, 0.1659], ["Ga", 1.0, 0.3333, 0.1659], ["N", 0.0, 0.5, 0.1796], ["N", 0.1667, 0.8333, 0.1796], ["N", 0.0, 0.0, 0.1796], ["N", 0.1667, 0.3333, 0.1796], ["N", 0.3333, 0.6667, 0.1796], ["N", 0.3333, 0.1667, 0.1796], ["N", 0.5, 0.5, 0.1796], ["N", 0.6667, 0.8333, 0.1796], ["N", 0.5, 0.0, 0.1796], ["N", 0.6667, 0.3333, 0.1796], ["N", 0.8333, 0.6667, 0.1796], ["N", 0.8333, 0.1667, 0.1796], ["Ga", 0.0, 0.5, 0.2213], ["Ga", 0.1667, 0.8333, 0.2213], ["Ga", 0.0, 0.0, 0.2213], ["Ga", 0.1667, 0.3333, 0.2213], ["Ga", 0.3333, 0.6667, 0.2213], ["Ga", 0.3333, 0.1667, 0.2213], ["Ga", 0.5, 0.5, 0.2213], ["Ga", 0.6667, 0.8333, 0.2213], ["Ga", 0.5, 0.0, 0.2213], ["Ga", 0.6667, 0.3333, 0.2213], ["Ga", 0.8333, 0.6667, 0.2213], ["Ga", 0.8333, 0.1667, 0.2213], ["N", 0.1667, 0.6667, 0.2349], ["N", 0.3333, 1.0, 0.2349], ["N", 0.1667, 0.1667, 0.2349], ["N", 0.3333, 0.5, 0.2349], ["N", 0.5, 0.8333, 0.2349], ["N", 0.5, 0.3333, 0.2349], ["N", 0.6667, 0.6667, 0.2349], ["N", 0.8333, 1.0, 0.2349], ["N", 0.6667, 0.1667, 0.2349], ["N", 0.8333, 0.5, 0.2349], ["N", 0.0, 0.8333, 0.2349], ["N", 1.0, 0.3333, 0.2349], ["H", 0.3333, 1.0, 0.2566], ["H", 0.1667, 0.1667, 0.2566], ["H", 0.3333, 0.5, 0.2566], ["H", 0.5, 0.8333, 0.2566], ["H", 0.6667, 0.6667, 0.2566], ["H", 0.6667, 0.1667, 0.2566], ["H", 0.8333, 0.5, 0.2566], ["H", 0.0, 0.8333, 0.2566], ["H", 1.0, 0.3333, 0.2566], ["O", 0.2924, 0.4325, 0.7968], ["O", 0.8125, 0.8882, 0.6803], ["N", 0.5859, 0.1644, 0.7474], ["O", 0.7585, 0.0455, 0.8239], ["O", 0.8209, 0.9102, 0.7887], ["O", 0.0252, 0.3442, 0.6767], ["Si", 0.9266, 0.158, 0.8354], ["O", 0.7141, 0.4837, 0.7284], ["N", 0.4641, 0.9888, 0.8172], ["O", 0.3787, 0.7109, 0.8732], ["Si", 0.9852, 0.9722, 0.7967], ["N", 0.3165, 0.8597, 0.9076], ["N", 0.1703, 0.1877, 0.6782], ["O", 0.4416, 0.1891, 0.6318], ["O", 0.2, 0.5396, 0.9166], ["O", 0.0202, 0.4671, 0.9588], ["N", 0.2994, 0.6636, 0.638], ["Ti", 0.2123, 0.6702, 0.8935], ["O", 0.081, 0.9172, 0.9234], ["Si", 0.6881, 0.5751, 0.7588], ["N", 0.8377, 0.9102, 0.9179], ["N", 0.6431, 0.2482, 0.8006], ["O", 0.2838, 0.4899, 0.6789], ["O", 0.8213, 0.3116, 0.7085], ["Si", 0.4794, 0.6361, 0.8739], ["O", 0.5343, 0.3636, 0.9178], ["N", 0.047, 0.14, 0.8119], ["Si", 0.9442, 0.8854, 0.9437], ["O", 0.1888, 0.8255, 0.8518], ["Si", 0.0083, 0.4636, 0.8442], ["O", 0.182, 0.8391, 0.6335], ["Si", 0.3071, 0.5433, 0.822], ["O", 0.6276, 0.3045, 0.8513], ["N", 0.0005, 0.0322, 0.9631], ["Si", 0.4903, 0.9797, 0.9041], ["Ti", 0.8191, 0.2847, 0.6622], ["O", 0.663, 0.974, 0.7051], ["N", 0.2483, 0.1556, 0.7291], ["O", 0.6445, 0.7542, 0.873], ["O", 0.7976, 0.1205, 0.9561], ["Si", 0.1616, 0.3283, 0.667], ["O", 0.372, 0.9011, 0.768], ["O", 0.5816, 0.8746, 0.7817], ["N", 0.9719, 0.5166, 0.6454], ["O", 0.3036, 0.6421, 0.9643], ["O", 0.7267, 0.5643, 0.8264], ["Ti", 0.6399, 0.9734, 0.6624], ["N", 0.883, 0.2882, 0.8406], ["Si", 0.779, 0.771, 0.892], ["Si", 0.7364, 0.9912, 0.7908], ["Si", 0.8139, 0.513, 0.647], ["N", 0.6506, 0.6861, 0.7415], ["O", 0.1654, 0.8724, 0.7353], ["Si", 0.1125, 0.7776, 0.7067], ["O", 0.8774, 0.7391, 0.9605], ["N", 0.3475, 0.7136, 0.8154], ["Ti", 0.445, 0.0841, 0.7818], ["N", 0.6163, 0.1509, 0.6756], ["Si", 0.7334, 0.9632, 0.9383], ["O", 0.4856, 0.1062, 0.9228], ["Si", 0.5576, 0.5189, 0.9241], ["Si", 0.861, 0.4573, 0.7267], ["Ti", 0.0972, 0.5532, 0.6776], ["Si", 0.1864, 0.0207, 0.7505], ["Ti", 0.2551, 0.2497, 0.802], ["O", 0.4001, 0.2937, 0.8248], ["N", 0.3038, 0.1354, 0.9584], ["Si", 0.6045, 0.2746, 0.928], ["O", 0.7125, 0.6284, 0.9111], ["Ti", 0.1694, 0.1865, 0.9464], ["O", 0.4266, 0.5496, 0.8442], ["Si", 0.6255, 0.4694, 0.6973], ["Ti", 0.8946, 0.6536, 0.8095], ["Ti", 0.8752, 0.3014, 0.9342], ["Ti", 0.3694, 0.862, 0.8467], ["Si", 0.0669, 0.8754, 0.8514], ["O", 0.1635, 0.184, 0.9084], ["N", 0.0043, 0.8518, 0.8168], ["O", 0.9703, 0.2737, 0.912], ["N", 0.7977, 0.1375, 0.6415], ["Ti", 0.5905, 0.3844, 0.8176], ["O", 0.533, 0.5297, 0.9574], ["O", 0.0463, 0.5558, 0.8736], ["O", 0.3457, 0.079, 0.6817], ["N", 0.1906, 0.356, 0.9608], ["Ti", 0.2613, 0.9677, 0.9367], ["O", 0.5115, 0.7515, 0.6774], ["Si", 0.3992, 0.6168, 0.6579], ["O", 0.6173, 0.9609, 0.9165], ["O", 0.1567, 0.0388, 0.8612], ["Ti", 0.6659, 0.1795, 0.8395], ["O", 0.7894, 0.1359, 0.7719], ["O", 0.6655, 0.8589, 0.6335], ["O", 0.0413, 0.851, 0.6875], ["O", 0.7282, 0.3537, 0.6324], ["O", 0.7406, 0.4537, 0.678], ["O", 0.9997, 0.9795, 0.6357], ["O", 0.468, 0.3415, 0.6951], ["O", 0.0345, 0.9732, 0.7639], ["Ti", 0.0325, 0.0362, 0.8879], ["O", 0.9415, 0.0986, 0.8655], ["Si", 0.4331, 0.8493, 0.7938], ["O", 0.2139, 0.8462, 0.9642], ["Si", 0.4612, 0.1043, 0.6576], ["N", 0.2909, 0.1076, 0.7809], ["O", 0.4528, 0.5424, 0.9023], ["O", 0.5798, 0.4515, 0.779], ["O", 0.976, 0.5542, 0.8204], ["N", 0.7941, 0.6441, 0.635], ["Si", 0.1862, 0.4998, 0.9502], ["Si", 0.7277, 0.2461, 0.7706], ["Si", 0.289, 0.8062, 0.6502], ["O", 0.4966, 0.5759, 0.6371], ["O", 0.5275, 0.0162, 0.8698], ["O", 0.6575, 0.8469, 0.9622], ["N", 0.4563, 0.9538, 0.6429], ["O", 0.1799, 0.3434, 0.6335], ["N", 0.6418, 0.6211, 0.6875], ["N", 0.0032, 0.5912, 0.7107], ["Si", 0.3104, 0.1939, 0.6972], ["O", 0.738, 0.2956, 0.9098], ["N", 0.9293, 0.8216, 0.8742], ["Ti", 0.6967, 0.7207, 0.6537], ["O", 0.6696, 0.3078, 0.96], ["Ti", 0.656, 0.7754, 0.7103], ["N", 0.2246, 0.7539, 0.6839], ["Ti", 0.0118, 0.9849, 0.6725], ["Ti", 0.6571, 0.1337, 0.7148], ["O", 0.8538, 0.3987, 0.7589], ["O", 0.1536, 0.4643, 0.8367], ["O", 0.8451, 0.6451, 0.7718]]}, "structure_after_r2scan": {"lattice_angstrom": [[9.567, 5.524, 0.0], [-9.567, 5.524, 0.0], [0.0, 0.0, 46.951]], "sites_fractional": [["Ga", 0.9966, 0.5009, 0.6007], ["Ga", 0.1628, 0.8325, 0.5955], ["Ga", 0.0009, 0.9984, 0.5974], ["Ga", 0.1641, 0.3308, 0.5957], ["Ga", 0.3237, 0.6615, 0.5976], ["Ga", 0.3432, 0.1692, 0.5981], ["Ga", 0.4966, 0.5097, 0.5976], ["Ga", 0.665, 0.8392, 0.5948], ["Ga", 0.4893, 0.9918, 0.5994], ["Ga", 0.6628, 0.3293, 0.5953], ["Ga", 0.8296, 0.6675, 0.5953], ["Ga", 0.8278, 0.1608, 0.6001], ["N", 0.1588, 0.6616, 0.5836], ["N", 0.3319, 0.9997, 0.5831], ["N", 0.1713, 0.1647, 0.5848], ["N", 0.3293, 0.5002, 0.5831], ["N", 0.4926, 0.8302, 0.5838], ["N", 0.5017, 0.344, 0.5842], ["N", 0.6636, 0.6709, 0.5829], ["N", 0.8368, 0.0039, 0.5836], ["N", 0.6591, 0.1579, 0.5849], ["N", 0.8331, 0.5001, 0.5832], ["N", 0.9971, 0.8324, 0.5829], ["N", 0.9929, 0.3316, 0.5859], ["Ga", 0.165, 0.665, 0.5424], ["Ga", 0.334, 0.0003, 0.5421], ["Ga", 0.1678, 0.166, 0.5427], ["Ga", 0.3334, 0.5007, 0.5419], ["Ga", 0.4982, 0.8332, 0.5423], ["Ga", 0.5, 0.3353, 0.5423], ["Ga", 0.6659, 0.6668, 0.5417], ["Ga", 0.8346, 0.0016, 0.5422], ["Ga", 0.6655, 0.1643, 0.5429], ["Ga", 0.8348, 0.5005, 0.5421], ["Ga", 0.9998, 0.8334, 0.5418], ["Ga", 0.998, 0.3336, 0.5433], ["N", 0.0, 0.5, 0.5286], ["N", 0.1667, 0.8333, 0.5286], ["N", 0.0, 0.0, 0.5286], ["N", 0.1667, 0.3333, 0.5286], ["N", 0.3333, 0.6667, 0.5286], ["N", 0.3333, 0.1667, 0.5286], ["N", 0.5, 0.5, 0.5286], ["N", 0.6667, 0.8333, 0.5286], ["N", 0.5, 0.0, 0.5286], ["N", 0.6667, 0.3333, 0.5286], ["N", 0.8333, 0.6667, 0.5286], ["N", 0.8333, 0.1667, 0.5286], ["Ga", 0.0, 0.5, 0.487], ["Ga", 0.1667, 0.8333, 0.487], ["Ga", 0.0, 0.0, 0.487], ["Ga", 0.1667, 0.3333, 0.487], ["Ga", 0.3333, 0.6667, 0.487], ["Ga", 0.3333, 0.1667, 0.487], ["Ga", 0.5, 0.5, 0.487], ["Ga", 0.6667, 0.8333, 0.487], ["Ga", 0.5, 0.0, 0.487], ["Ga", 0.6667, 0.3333, 0.487], ["Ga", 0.8333, 0.6667, 0.487], ["Ga", 0.8333, 0.1667, 0.487], ["N", 0.1667, 0.6667, 0.4733], ["N", 0.3333, 1.0, 0.4733], ["N", 0.1667, 0.1667, 0.4733], ["N", 0.3333, 0.5, 0.4733], ["N", 0.5, 0.8333, 0.4733], ["N", 0.5, 0.3333, 0.4733], ["N", 0.6667, 0.6667, 0.4733], ["N", 0.8333, 1.0, 0.4733], ["N", 0.6667, 0.1667, 0.4733], ["N", 0.8333, 0.5, 0.4733], ["N", 0.0, 0.8333, 0.4733], ["N", 1.0, 0.3333, 0.4733], ["Ga", 0.1667, 0.6667, 0.4316], ["Ga", 0.3333, 1.0, 0.4316], ["Ga", 0.1667, 0.1667, 0.4316], ["Ga", 0.3333, 0.5, 0.4316], ["Ga", 0.5, 0.8333, 0.4316], ["Ga", 0.5, 0.3333, 0.4316], ["Ga", 0.6667, 0.6667, 0.4316], ["Ga", 0.8333, 1.0, 0.4316], ["Ga", 0.6667, 0.1667, 0.4316], ["Ga", 0.8333, 0.5, 0.4316], ["Ga", 0.0, 0.8333, 0.4316], ["Ga", 1.0, 0.3333, 0.4316], ["N", 0.0, 0.5, 0.418], ["N", 0.1667, 0.8333, 0.418], ["N", 0.0, 0.0, 0.418], ["N", 0.1667, 0.3333, 0.418], ["N", 0.3333, 0.6667, 0.418], ["N", 0.3333, 0.1667, 0.418], ["N", 0.5, 0.5, 0.418], ["N", 0.6667, 0.8333, 0.418], ["N", 0.5, 0.0, 0.418], ["N", 0.6667, 0.3333, 0.418], ["N", 0.8333, 0.6667, 0.418], ["N", 0.8333, 0.1667, 0.418], ["Ga", 0.0, 0.5, 0.3763], ["Ga", 0.1667, 0.8333, 0.3763], ["Ga", 0.0, 0.0, 0.3763], ["Ga", 0.1667, 0.3333, 0.3763], ["Ga", 0.3333, 0.6667, 0.3763], ["Ga", 0.3333, 0.1667, 0.3763], ["Ga", 0.5, 0.5, 0.3763], ["Ga", 0.6667, 0.8333, 0.3763], ["Ga", 0.5, 0.0, 0.3763], ["Ga", 0.6667, 0.3333, 0.3763], ["Ga", 0.8333, 0.6667, 0.3763], ["Ga", 0.8333, 0.1667, 0.3763], ["N", 0.1667, 0.6667, 0.3627], ["N", 0.3333, 1.0, 0.3627], ["N", 0.1667, 0.1667, 0.3627], ["N", 0.3333, 0.5, 0.3627], ["N", 0.5, 0.8333, 0.3627], ["N", 0.5, 0.3333, 0.3627], ["N", 0.6667, 0.6667, 0.3627], ["N", 0.8333, 1.0, 0.3627], ["N", 0.6667, 0.1667, 0.3627], ["N", 0.8333, 0.5, 0.3627], ["N", 0.0, 0.8333, 0.3627], ["N", 1.0, 0.3333, 0.3627], ["H", 0.3333, 1.0, 0.341], ["H", 0.1667, 0.1667, 0.341], ["H", 0.3333, 0.5, 0.341], ["H", 0.5, 0.8333, 0.341], ["H", 0.6667, 0.6667, 0.341], ["H", 0.6667, 0.1667, 0.341], ["H", 0.8333, 0.5, 0.341], ["H", 0.0, 0.8333, 0.341], ["H", 1.0, 0.3333, 0.341], ["Ga", 0.0017, 0.4964, 0.9989], ["Ga", 0.1702, 0.8332, 0.0021], ["Ga", 0.0054, 0.0056, 0.0019], ["Ga", 0.1737, 0.3361, 0.0008], ["Ga", 0.3322, 0.6641, 0.0017], ["Ga", 0.334, 0.1651, 0.9979], ["Ga", 0.5046, 0.5037, 0.9963], ["Ga", 0.6688, 0.8324, 0.0005], ["Ga", 0.5005, 0.9993, 0.0071], ["Ga", 0.6657, 0.333, 0.9985], ["Ga", 0.8416, 0.6784, 0.9979], ["Ga", 0.8331, 0.1562, 0.9981], ["N", 0.1629, 0.662, 0.0146], ["N", 0.3367, 0.0028, 0.0152], ["N", 0.1735, 0.1712, 0.015], ["N", 0.3421, 0.5026, 0.0144], ["N", 0.4999, 0.8318, 0.0142], ["N", 0.5016, 0.3349, 0.0118], ["N", 0.6704, 0.6667, 0.0128], ["N", 0.8324, 0.9981, 0.0149], ["N", 0.6712, 0.1672, 0.0128], ["N", 0.8357, 0.5031, 0.0106], ["N", 0.0064, 0.8375, 0.0147], ["N", 0.9967, 0.3273, 0.0128], ["Ga", 0.1655, 0.6655, 0.0555], ["Ga", 0.3322, 0.0012, 0.0563], ["Ga", 0.168, 0.1677, 0.0555], ["Ga", 0.3353, 0.4996, 0.0552], ["Ga", 0.5, 0.8315, 0.0561], ["Ga", 0.4994, 0.334, 0.0538], ["Ga", 0.6668, 0.6655, 0.0543], ["Ga", 0.8333, 0.0003, 0.0556], ["Ga", 0.6696, 0.1689, 0.0554], ["Ga", 0.8343, 0.5015, 0.0538], ["Ga", 0.0001, 0.8335, 0.0555], ["Ga", 0.9996, 0.3322, 0.0546], ["N", 0.0, 0.5, 0.0689], ["N", 0.1667, 0.8333, 0.0689], ["N", 0.0, 0.0, 0.0689], ["N", 0.1667, 0.3333, 0.0689], ["N", 0.3333, 0.6667, 0.0689], ["N", 0.3333, 0.1667, 0.0689], ["N", 0.5, 0.5, 0.0689], ["N", 0.6667, 0.8333, 0.0689], ["N", 0.5, 0.0, 0.0689], ["N", 0.6667, 0.3333, 0.0689], ["N", 0.8333, 0.6667, 0.0689], ["N", 0.8333, 0.1667, 0.0689], ["Ga", 0.0, 0.5, 0.1106], ["Ga", 0.1667, 0.8333, 0.1106], ["Ga", 0.0, 0.0, 0.1106], ["Ga", 0.1667, 0.3333, 0.1106], ["Ga", 0.3333, 0.6667, 0.1106], ["Ga", 0.3333, 0.1667, 0.1106], ["Ga", 0.5, 0.5, 0.1106], ["Ga", 0.6667, 0.8333, 0.1106], ["Ga", 0.5, 0.0, 0.1106], ["Ga", 0.6667, 0.3333, 0.1106], ["Ga", 0.8333, 0.6667, 0.1106], ["Ga", 0.8333, 0.1667, 0.1106], ["N", 0.1667, 0.6667, 0.1243], ["N", 0.3333, 1.0, 0.1243], ["N", 0.1667, 0.1667, 0.1243], ["N", 0.3333, 0.5, 0.1243], ["N", 0.5, 0.8333, 0.1243], ["N", 0.5, 0.3333, 0.1243], ["N", 0.6667, 0.6667, 0.1243], ["N", 0.8333, 1.0, 0.1243], ["N", 0.6667, 0.1667, 0.1243], ["N", 0.8333, 0.5, 0.1243], ["N", 0.0, 0.8333, 0.1243], ["N", 1.0, 0.3333, 0.1243], ["Ga", 0.1667, 0.6667, 0.1659], ["Ga", 0.3333, 1.0, 0.1659], ["Ga", 0.1667, 0.1667, 0.1659], ["Ga", 0.3333, 0.5, 0.1659], ["Ga", 0.5, 0.8333, 0.1659], ["Ga", 0.5, 0.3333, 0.1659], ["Ga", 0.6667, 0.6667, 0.1659], ["Ga", 0.8333, 1.0, 0.1659], ["Ga", 0.6667, 0.1667, 0.1659], ["Ga", 0.8333, 0.5, 0.1659], ["Ga", 0.0, 0.8333, 0.1659], ["Ga", 1.0, 0.3333, 0.1659], ["N", 0.0, 0.5, 0.1796], ["N", 0.1667, 0.8333, 0.1796], ["N", 0.0, 0.0, 0.1796], ["N", 0.1667, 0.3333, 0.1796], ["N", 0.3333, 0.6667, 0.1796], ["N", 0.3333, 0.1667, 0.1796], ["N", 0.5, 0.5, 0.1796], ["N", 0.6667, 0.8333, 0.1796], ["N", 0.5, 0.0, 0.1796], ["N", 0.6667, 0.3333, 0.1796], ["N", 0.8333, 0.6667, 0.1796], ["N", 0.8333, 0.1667, 0.1796], ["Ga", 0.0, 0.5, 0.2213], ["Ga", 0.1667, 0.8333, 0.2213], ["Ga", 0.0, 0.0, 0.2213], ["Ga", 0.1667, 0.3333, 0.2213], ["Ga", 0.3333, 0.6667, 0.2213], ["Ga", 0.3333, 0.1667, 0.2213], ["Ga", 0.5, 0.5, 0.2213], ["Ga", 0.6667, 0.8333, 0.2213], ["Ga", 0.5, 0.0, 0.2213], ["Ga", 0.6667, 0.3333, 0.2213], ["Ga", 0.8333, 0.6667, 0.2213], ["Ga", 0.8333, 0.1667, 0.2213], ["N", 0.1667, 0.6667, 0.2349], ["N", 0.3333, 1.0, 0.2349], ["N", 0.1667, 0.1667, 0.2349], ["N", 0.3333, 0.5, 0.2349], ["N", 0.5, 0.8333, 0.2349], ["N", 0.5, 0.3333, 0.2349], ["N", 0.6667, 0.6667, 0.2349], ["N", 0.8333, 1.0, 0.2349], ["N", 0.6667, 0.1667, 0.2349], ["N", 0.8333, 0.5, 0.2349], ["N", 0.0, 0.8333, 0.2349], ["N", 1.0, 0.3333, 0.2349], ["H", 0.3333, 1.0, 0.2566], ["H", 0.1667, 0.1667, 0.2566], ["H", 0.3333, 0.5, 0.2566], ["H", 0.5, 0.8333, 0.2566], ["H", 0.6667, 0.6667, 0.2566], ["H", 0.6667, 0.1667, 0.2566], ["H", 0.8333, 0.5, 0.2566], ["H", 0.0, 0.8333, 0.2566], ["H", 1.0, 0.3333, 0.2566], ["O", 0.2978, 0.4273, 0.7975], ["O", 0.8172, 0.8837, 0.681], ["N", 0.5941, 0.1606, 0.7473], ["O", 0.765, 0.0428, 0.8241], ["O", 0.8281, 0.9043, 0.7902], ["O", 0.0299, 0.3443, 0.6763], ["Si", 0.9342, 0.1544, 0.8356], ["O", 0.7168, 0.4787, 0.7281], ["N", 0.475, 0.9853, 0.8173], ["O", 0.384, 0.7099, 0.8736], ["Si", 0.9931, 0.9668, 0.7977], ["N", 0.3188, 0.8554, 0.9085], ["N", 0.1713, 0.1843, 0.6778], ["O", 0.4451, 0.1867, 0.6314], ["O", 0.2012, 0.5384, 0.9164], ["O", 0.0206, 0.4642, 0.9588], ["N", 0.3002, 0.6596, 0.6383], ["Ti", 0.2142, 0.6683, 0.893], ["O", 0.086, 0.9184, 0.9239], ["Si", 0.6957, 0.5724, 0.759], ["N", 0.8405, 0.9076, 0.9181], ["N", 0.6503, 0.2445, 0.8005], ["O", 0.2911, 0.4852, 0.6788], ["O", 0.825, 0.3088, 0.7081], ["Si", 0.484, 0.6347, 0.8743], ["O", 0.5347, 0.3612, 0.918], ["N", 0.0547, 0.1349, 0.8127], ["Si", 0.9475, 0.8854, 0.9438], ["O", 0.195, 0.8188, 0.8533], ["Si", 0.0157, 0.4609, 0.8442], ["O", 0.1818, 0.8337, 0.6337], ["Si", 0.314, 0.5399, 0.8224], ["O", 0.6349, 0.2998, 0.851], ["N", 0.0024, 0.0318, 0.9633], ["Si", 0.4918, 0.9756, 0.9046], ["Ti", 0.8199, 0.2827, 0.6619], ["O", 0.6637, 0.9694, 0.7041], ["N", 0.2525, 0.1456, 0.729], ["O", 0.6492, 0.7526, 0.8733], ["O", 0.8017, 0.1209, 0.9559], ["Si", 0.1657, 0.3259, 0.6668], ["O", 0.3796, 0.8983, 0.7684], ["O", 0.5902, 0.8704, 0.7817], ["N", 0.9715, 0.51, 0.6455], ["O", 0.3029, 0.6386, 0.9642], ["O", 0.7396, 0.5606, 0.8259], ["Ti", 0.6385, 0.9682, 0.6625], ["N", 0.8905, 0.2851, 0.8404], ["Si", 0.783, 0.768, 0.8923], ["Si", 0.7444, 0.9863, 0.7912], ["Si", 0.8159, 0.5107, 0.6471], ["N", 0.6613, 0.6874, 0.7418], ["O", 0.1693, 0.8658, 0.7359], ["Si", 0.1159, 0.7745, 0.7072], ["O", 0.8825, 0.7395, 0.9608], ["N", 0.3557, 0.7101, 0.8155], ["Ti", 0.4511, 0.0802, 0.7824], ["N", 0.6177, 0.1495, 0.6756], ["Si", 0.7377, 0.9624, 0.9384], ["O", 0.4867, 0.1023, 0.9233], ["Si", 0.5609, 0.5176, 0.9243], ["Si", 0.8627, 0.4524, 0.7268], ["Ti", 0.0975, 0.5493, 0.6783], ["Si", 0.1928, 0.0168, 0.7511], ["Ti", 0.264, 0.2455, 0.8027], ["O", 0.4097, 0.2913, 0.8253], ["N", 0.3077, 0.1356, 0.9586], ["Si", 0.6041, 0.2715, 0.9282], ["O", 0.7163, 0.6256, 0.9115], ["Ti", 0.1718, 0.1846, 0.9463], ["O", 0.4323, 0.5459, 0.8449], ["Si", 0.6264, 0.4642, 0.6972], ["Ti", 0.9061, 0.649, 0.8084], ["Ti", 0.8757, 0.3009, 0.934], ["Ti", 0.377, 0.8605, 0.8468], ["Si", 0.0717, 0.8682, 0.8523], ["O", 0.1634, 0.182, 0.9086], ["N", 0.0128, 0.8458, 0.8176], ["O", 0.9733, 0.2782, 0.9116], ["N", 0.7957, 0.1341, 0.6414], ["Ti", 0.6002, 0.3814, 0.8179], ["O", 0.5375, 0.5288, 0.9577], ["O", 0.0457, 0.5517, 0.8735], ["O", 0.3452, 0.0743, 0.6808], ["N", 0.1913, 0.3533, 0.9609], ["Ti", 0.2657, 0.9672, 0.937], ["O", 0.5142, 0.7491, 0.6767], ["Si", 0.4017, 0.6127, 0.6577], ["O", 0.6193, 0.9586, 0.9172], ["O", 0.1621, 0.032, 0.8618], ["Ti", 0.6752, 0.1758, 0.8391], ["O", 0.7971, 0.1312, 0.7721], ["O", 0.67, 0.8566, 0.634], ["O", 0.0426, 0.845, 0.688], ["O", 0.7279, 0.3512, 0.6324], ["O", 0.7441, 0.452, 0.6781], ["O", 0.9976, 0.9746, 0.636], ["O", 0.4702, 0.336, 0.6949], ["O", 0.0413, 0.9682, 0.7649], ["Ti", 0.0378, 0.0326, 0.8878], ["O", 0.9451, 0.095, 0.866], ["Si", 0.442, 0.8454, 0.7938], ["O", 0.2202, 0.8478, 0.9648], ["Si", 0.4634, 0.1023, 0.6574], ["N", 0.2966, 0.101, 0.7821], ["O", 0.4565, 0.5432, 0.903], ["O", 0.5874, 0.4488, 0.779], ["O", 0.9878, 0.55, 0.8194], ["N", 0.7974, 0.6427, 0.6352], ["Si", 0.1862, 0.4967, 0.9498], ["Si", 0.7358, 0.241, 0.7708], ["Si", 0.2898, 0.8022, 0.6505], ["O", 0.499, 0.5729, 0.6368], ["O", 0.5285, 0.0108, 0.8704], ["O", 0.6618, 0.8478, 0.9626], ["N", 0.4568, 0.9507, 0.6428], ["O", 0.1819, 0.3431, 0.6333], ["N", 0.6415, 0.6164, 0.6877], ["N", 0.0063, 0.5872, 0.7106], ["Si", 0.31, 0.1884, 0.6973], ["O", 0.7374, 0.2932, 0.9099], ["N", 0.9347, 0.8173, 0.8753], ["Ti", 0.7021, 0.7193, 0.6544], ["O", 0.6689, 0.3046, 0.9602], ["Ti", 0.6587, 0.771, 0.7106], ["N", 0.2259, 0.7492, 0.6842], ["Ti", 0.0165, 0.9818, 0.6731], ["Ti", 0.6617, 0.1317, 0.7148], ["O", 0.8598, 0.3939, 0.7587], ["O", 0.1624, 0.4627, 0.8381], ["O", 0.8545, 0.6402, 0.7707]]}, "definitions": "The barrier for holes is the channel's valence edge less the insulator's, and that for electrons is the insulator's conduction edge less the channel's. By our own rule, the glass's valence edge passes over one filled level for every 20 anions, which in oxides usually puts it 0.2 to 0.7 eV under the highest, and with nitrogen can put it further. Its conduction edge passes over up to as many empty levels that are spread over fewer than ten atoms.", "run_times": ["r²SCAN and HSE06 on the channel's crystal (4 atoms): 11 s on 16 vCPUs (Intel Xeon).", "melt, quench and vibrations of the glass with PET-MAD, 6 runs (115 atoms): 2,251 to 2,947 s each on 4 vCPUs (AMD EPYC).", "r²SCAN relaxation of the glass in the DFT code, 6 runs (115 atoms): 205 to 795 s each on 16 vCPUs (AMD EPYC, Intel Xeon).", "levels of the glass in the DFT code, once with HSE06 and twice with dielectric-dependent PBE0, 6 runs (115 atoms): 289 to 1,061 s each on 16 vCPUs (AMD EPYC, Intel Xeon).", "melt and quench of the insulator on the channel with PET-MAD, 10 runs (299 atoms): 1,010 to 1,672 s each on 16 vCPUs (AMD EPYC, Intel Xeon).", "r²SCAN relaxation of the stack in the DFT code, 10 runs (389 atoms): 369 to 965 s each on 16 vCPUs (AMD EPYC, Intel Xeon)."]}